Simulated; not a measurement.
{"formula": "CaAl2O4", "space_group": "Pnma", "property": "Seebeck coefficient against doping and temperature", "of": {"carriers": "holes"}, "method": {"name": "Boltzmann equation at a constant relaxation time, on r²SCAN's bands with spin–orbit coupling", "program": "The DFT code and BoltzTraP2 26.3.1", "known_error": "In our only tests with gaps over 1 eV in r²SCAN, on three oxides and TiCoSb, whose gaps reach 2.2 eV, it fell short of all 14 measured coefficients, typically by a third. Our checks add no k-points between the lines that a note describes, so a value can occasionally be off by several times what they show, above all where many bands cross near an edge, as in a supercell."}, "notes": ["Each mass is that of one parabolic band with as many holes and the same conductivity or Seebeck coefficient.", "The values without an axis are for grains of all orientations side by side.", "While one sign of carrier conducts, the coefficient depends on how the relaxation time changes with energy, and not on its length. The second set of values has scattering in proportion to the density of states, which in doped crystals missed measurements by more, nearly always falling short, and sometimes had the wrong sign.", "Doping only moves the Fermi level in the static crystal's bands, which is crude at 10²¹ per cm³. Phonon drag and polarons are left out, and whether the crystal can be so doped or so heated isn't calculated.", "The remaining notes are on the crystal's structure and ground state.", "The measured crystal that matches it was made under high pressure, and may be only metastable at normal pressure.", "A real form can lie above another if it is made at high pressure or temperature. DFT can also misrank two forms, as r²SCAN puts rutile above anatase, and hcp Co above bcc.", "The gap in r²SCAN is typically 20 to 30% too narrow, by our tests."], "caution": "Some of these results are doubtful; see the notes after them.", "structure": {"cell": {"a": 8.907, "b": 2.867, "c": 10.314}, "sites": [["Ca", "4c", 0.2421, 0.25, 0.1559], ["Al", "4c", 0.0617, 0.25, 0.3891], ["Al", "4c", 0.0814, 0.25, 0.8973], ["O", "4c", 0.0774, 0.25, 0.5719], ["O", "4c", 0.2968, 0.25, 0.8466], ["O", "4c", 0.3857, 0.25, 0.5196], ["O", "4c", 0.4738, 0.25, 0.2845]], "relaxed_in": "r²SCAN", "starting_structure": "a measured one from the Crystallography Open Database"}, "values": {"net_doping_per_cm3": [1e+18, 1e+19, 1e+20, 1e+21], "seebeck_coefficient_microvolt_per_K": {"300 K": [625, 428, 236, 90], "600 K": [731, 533, 337, 158], "900 K": [792, 593, 396, 208]}, "seebeck_coefficient_with_scattering_by_density_of_states_microvolt_per_K": {"300 K": [564, 366, 174, 21], "600 K": [662, 464, 268, 94], "900 K": [726, 527, 331, 147]}, "seebeck_coefficient_by_axis_microvolt_per_K": {"a": {"300 K": [616, 418, 226, 74], "600 K": [703, 505, 308, 121], "900 K": [744, 546, 348, 151]}, "b": {"300 K": [694, 497, 305, 151], "600 K": [810, 612, 415, 226], "900 K": [860, 661, 463, 267]}, "c": {"300 K": [613, 415, 220, 47], "600 K": [722, 523, 328, 166], "900 K": [823, 625, 429, 255]}}, "conductivity_over_relaxation_time_1e18_per_ohm_m_s": {"300 K": [0.012, 0.12, 1.2, 7.9], "600 K": [0.0079, 0.079, 0.77, 6.3], "900 K": [0.0059, 0.059, 0.59, 5.2]}, "conductivity_over_relaxation_time_by_axis_1e18_per_ohm_m_s": {"a": {"300 K": [0.028, 0.28, 2.6, 16], "600 K": [0.016, 0.16, 1.5, 11], "900 K": [0.0099, 0.098, 0.96, 7.8]}, "b": {"300 K": [0.0048, 0.048, 0.5, 5.6], "600 K": [0.0057, 0.057, 0.57, 6.0], "900 K": [0.0061, 0.061, 0.61, 6.2]}, "c": {"300 K": [0.0044, 0.044, 0.41, 2.2], "600 K": [0.0024, 0.024, 0.23, 1.7], "900 K": [0.0019, 0.019, 0.19, 1.7]}}, "fermi_level_below_the_valence_band_top_eV": {"300 K": [-0.13, -0.07, 0.0, 0.09], "600 K": [-0.33, -0.21, -0.08, 0.05], "900 K": [-0.55, -0.37, -0.19, 0.01]}, "conductivity_mass_in_electron_masses": {"300 K": [2.3, 2.3, 2.4, 3.5], "600 K": [3.6, 3.6, 3.7, 4.5], "900 K": [4.7, 4.7, 4.8, 5.4]}, "seebeck_mass_in_electron_masses": {"300 K": [2.8, 2.8, 2.8, 3.2], "600 K": [3.1, 3.1, 3.2, 3.3], "900 K": [3.4, 3.4, 3.4, 3.4]}, "highest_power_factor_over_relaxation_time_1e10_W_per_m_K2_s": {"300 K": 7.7, "600 K": 16, "900 K": 23}, "doping_at_that_power_factor_per_cm3": {"300 K": 3e+20, "600 K": 9e+20, "900 K": 1e+21}, "seebeck_coefficient_at_that_power_factor_microvolt_per_K": {"300 K": 155, "600 K": 166, "900 K": 208}, "gap_of_these_bands_eV": 5.47}, "ground_state": {"method": "r²SCAN", "program": "dft", "energy_above_hull_meV_per_atom": 32, "magnetic_order": "none"}, "notes_on_the_results": {"notes": ["The bands have a gap of 5.47 eV, against a gap of 5.47 eV without spin–orbit coupling.", "Within 0.3 eV of their top, the valence bands have maxima at Γ (one valley) and at the zone-boundary point k = (0.5, 0, 0) (one valley, 0.27 eV lower). Here k is in the reciprocal axes of the conventional cell. Valleys with a barrier of under 15 meV between them count as one. Where two bands cross, the interpolation can make the crossing look like a valley.", "The sums count the calculated bands' states within 1.2 eV of the band edges, with BoltzTraP2's limit on the Fermi function's argument (fd._FD_XMAX) set to 60. For the second set, our script finds the mean squared velocity at each energy in bins of 0.005 meV, on up to eight randomly shifted k-meshes.", "BoltzTraP2 interpolated the bands from 361 k-points that symmetry leaves distinct, and misses further points near the edges by about 1 meV. The crystal's lattice planes lie up to 10.3 Å apart, so each k-point near a band edge was put on a line of 12 across the zone, at right angles to those planes. As a check, the sums were repeated with lines of half as many, and with a Fourier series that is smoother from one line to the next, each time with other random shifts. That changes the given tables of Seebeck coefficients and conductivities by 3% or less, with a coefficient's size taken as at least 86 μV/K and at most 500.", "The highest power factor is sought among the dopings of 10¹⁷ to 10²¹ per cm³ that give the coefficient the carriers' own sign, and leave the Fermi level within 0.5 eV of the gap. At 900 K it is still rising at one of those limits.", "The remaining notes are on the crystal's structure and ground state.", "The crystal lies 32 meV per atom above another structure of this formula, one from the Materials Project in space group P2_1/m."]}, "run_times": {"this_property": ["r²SCAN+SOC single point with band energies, 4 runs (28 atoms, 40 k-points): from 32 s (bands at 40 k-points) to 3.5 min (bands at 204 k-points) on 16 vCPUs, summing to 5.8 min.", "BoltzTraP2, band interpolation and Boltzmann transport, 3 runs (28 atoms, 23 bands): from 45 s (262 irreducible k-points) to 54 s (361 irreducible k-points) on 4 vCPUs (Intel Xeon), summing to 2.5 min.", "BoltzTraP2, band interpolation and search for valleys (28 atoms, 23 bands, 163 irreducible k-points): 2 s on 4 vCPUs (AMD EPYC).", "Together these used 1.7 vCPU-hours."]}}